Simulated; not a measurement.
{"conductor": "Al3Sc (L12)", "space_group": "Pm-3m (221)", "shape": "a free-standing (111) film", "atoms_in_the_bare_cut's_repeat": "Al9Sc3", "cover_on_the_upper_face": "Cl", "nominal_thickness_nm_at_r²SCAN's_lattice": 0.71, "series": ["The (111) films of Al3Sc (L12), with Cl on the upper face", "Covers on the 0.71 nm (111) film of Al3Sc (L12)"], "about": "The ballistic conductance counts the channels that are open along the current, with the atoms at rest. It's the most that this perfect periodic structure could pass, with ideal contacts, and isn't a resistivity: a real line conducts far less once it's longer than a mean free path, and roughness can scatter its surface's states most.", "method": "Plane-wave PAW DFT in VASP, in r²SCAN, PBEsol and RPBE, at 450 eV, with the datasets Al, Cl and Sc_sv, about 13 Å of vacuum and no dipole correction. The structure is r²SCAN's, and in PBEsol and RPBE it's scaled evenly to that method's own bulk volume, without being relaxed again. The self-consistent run, which gives the work function, has a Gaussian smearing of 0.06 eV, and k-points that span 60 Å or more. In its fixed potential we took the bands and their slopes at 1486 k-points in r²SCAN, on a mesh that is 3 times as fine near the Fermi level. Our own script then continued each level linearly across its cell of that mesh, found the chemical potential at 300 K, and averaged the number of open channels over the electrons' energies. The bulk's values are calculated likewise, along the same direction. The nominal thickness is that of a layer that holds the conductor's atoms at the bulk's mean volume for an atom. The adsorption energy is over the bare film and half of a molecule of Cl2, at 0 K and with no zero-point energy, so a negative one binds. 1 fΩ m² is 10⁻¹⁵ Ω m², and one quantum is 77.5 µS.", "structure_found_by": "It's a flat cut through the crystal. It keeps r²SCAN's bulk lattice along its plane, in the shortest repeat. PBEsol relaxed all its atoms, both as cut and from a shaken start with no symmetry. The shaken one ended no lower, to within 5 meV, so r²SCAN then relaxed the other. Longer repeats and other packings weren't searched, so it needn't be the lowest form, and a real film might reconstruct or break up. One Cl atom in each repeat was then set on the upper face at 6 places in turn, and the whole film was shaken and relaxed in PBEsol. Those ended up to 0.38 eV apart, and r²SCAN relaxed the lowest, in any symmetry that it nearly had and that cost it no energy. It did the same for the next that was over 0.02 eV higher, and this is the lower of the two. Other coverages, other orders and starts beneath the face weren't tried. The cover has one atom in each repeat of the bare film, or 3.5 per nm². It's perfectly ordered, so it changes the bands but scatters nothing. Its atoms lie 5.8 Å apart, in rows that are 5.0 Å apart and run at 60° to [10-1] and 30° to [1-21]. r²SCAN's relaxation has 0.1 eV of smearing, and k-points that span 40 Å or more. With those it also tried a start with parallel moments and one with mixed signs. No moment of 0.1 μB stayed that lowers the cell by 3 meV, so the final runs start with no spin.", "tests": "Our sums gave free electrons' exact conductance within 1% in one, two and three dimensions, but they can miscount at a node or a small gap, usually upwards, unless the mesh there is very fine. Several metals' bulk conductances are within about 1% of those that a second code, our DFT code, gave by another method, and CoSi's and CuAl2's within 3%. A finer mesh moved most tested bulks' by at most about 1%. In seven films, of Cu, Ru, Mo, NiAl, MoP, CoSi and NbAs, a cutoff of 600 eV, 5 Å more vacuum, denser k-points or a finer mesh for the bands moved r²SCAN's conductance by at most 1.1%, its excess energy by 0.4% and its work function by 0.03 eV (0.7%). ", "lab_check": "The conductance hasn't been checked against measurements. The work functions missed our check, on 24 clean faces of ten elements, in films of 1.5 nm or more, against Derry, Kern and Worth's recommended values (as arXiv:1902.07811 quotes them). On average r²SCAN's were 0.28 eV (5.9%) off, PBEsol's 0.20 eV (4.2%) and RPBE's 0.41 eV (8.7%), mostly too low, where our mark was 5%. Their changes between faces were 38 to 43% off, against a mark of 35%, though about 89% had the right sign.", "doubts": ["Some of these results are doubtful; see the notes after them."], "results": {"r²SCAN": {"ballistic_conductance_along": {"[10-1]": {"in_quanta_of_2e2_over_h_per_nm_of_width": 2.59, "per_area_of_the_cross_section_per_fOhm_m2": 0.284, "the_bulk's_per_fOhm_m2": 0.571, "over_the_bulk's": 0.497, "over_the_bare_film's": 1.03, "quanta_with_the_chemical_potential_shifted_by_eV": {"-0.2": 3.18, "-0.1": 2.21, "+0.1": 3.46, "+0.2": 3.33}, "conductivity_over_the_bulk's_if_all_states_had_one_lifetime": 0.21}, "[1-21]": {"in_quanta_of_2e2_over_h_per_nm_of_width": 2.77, "per_area_of_the_cross_section_per_fOhm_m2": 0.304, "the_bulk's_per_fOhm_m2": 0.562, "over_the_bulk's": 0.54, "over_the_bare_film's": 1.12, "quanta_with_the_chemical_potential_shifted_by_eV": {"-0.2": 3.01, "-0.1": 2.28, "+0.1": 3.33, "+0.2": 3.55}, "conductivity_over_the_bulk's_if_all_states_had_one_lifetime": 0.196}}, "density_of_states_at_the_chemical_potential_per_eV_and_atom_of_the_conductor": 0.47, "the_bulk's_density_of_states": 0.291, "mean_of_the_two_faces'_work_functions_eV": 4.37, "adsorption_energy_eV_per_atom": -2.65}, "PBEsol": {"lengths_scaled_by": 0.9967, "ballistic_conductance_along": {"[10-1]": {"in_quanta_of_2e2_over_h_per_nm_of_width": 2.66, "per_area_of_the_cross_section_per_fOhm_m2": 0.292, "the_bulk's_per_fOhm_m2": 0.576, "over_the_bulk's": 0.507, "over_the_bare_film's": 1.05, "quanta_with_the_chemical_potential_shifted_by_eV": {"-0.2": 3.58, "-0.1": 2.41, "+0.1": 3.59, "+0.2": 3.31}, "conductivity_over_the_bulk's_if_all_states_had_one_lifetime": 0.21}, "[1-21]": {"in_quanta_of_2e2_over_h_per_nm_of_width": 2.82, "per_area_of_the_cross_section_per_fOhm_m2": 0.31, "the_bulk's_per_fOhm_m2": 0.567, "over_the_bulk's": 0.546, "over_the_bare_film's": 1.12, "quanta_with_the_chemical_potential_shifted_by_eV": {"-0.2": 3.21, "-0.1": 2.52, "+0.1": 3.39, "+0.2": 3.57}, "conductivity_over_the_bulk's_if_all_states_had_one_lifetime": 0.196}}, "density_of_states_at_the_chemical_potential_per_eV_and_atom_of_the_conductor": 0.515, "the_bulk's_density_of_states": 0.31, "mean_of_the_two_faces'_work_functions_eV": 4.37, "adsorption_energy_eV_per_atom": -2.53}, "RPBE": {"lengths_scaled_by": 1.0122, "ballistic_conductance_along": {"[10-1]": {"in_quanta_of_2e2_over_h_per_nm_of_width": 2.66, "per_area_of_the_cross_section_per_fOhm_m2": 0.288, "the_bulk's_per_fOhm_m2": 0.562, "over_the_bulk's": 0.512, "over_the_bare_film's": 0.965, "quanta_with_the_chemical_potential_shifted_by_eV": {"-0.2": 3.52, "-0.1": 2.3, "+0.1": 3.52, "+0.2": 3.22}, "conductivity_over_the_bulk's_if_all_states_had_one_lifetime": 0.221}, "[1-21]": {"in_quanta_of_2e2_over_h_per_nm_of_width": 2.84, "per_area_of_the_cross_section_per_fOhm_m2": 0.307, "the_bulk's_per_fOhm_m2": 0.556, "over_the_bulk's": 0.552, "over_the_bare_film's": 1.04, "quanta_with_the_chemical_potential_shifted_by_eV": {"-0.2": 3.19, "-0.1": 2.36, "+0.1": 3.37, "+0.2": 3.5}, "conductivity_over_the_bulk's_if_all_states_had_one_lifetime": 0.204}}, "density_of_states_at_the_chemical_potential_per_eV_and_atom_of_the_conductor": 0.517, "the_bulk's_density_of_states": 0.328, "mean_of_the_two_faces'_work_functions_eV": 4.25, "adsorption_energy_eV_per_atom": -2.27}}, "agreement_on_the_conductance_per_area": {"[10-1]": {"range_across_methods_as_percent_of_their_mean": 3, "it_is": "below the bulk's in every method"}, "[1-21]": {"range_across_methods_as_percent_of_their_mean": 2, "it_is": "below the bulk's in every method"}}, "inside_the_film": {"about": "In r²SCAN. The shares of the conductance along [10-1] weigh each state by its projections on the atoms' spheres, which favour d orbitals.", "layers": 3, "spacings_of_the_top_layers_in_the_bulk_and_here_A": [[2.359, 2.38], [2.359, 2.426]], "the_cover": {"atoms_per_nm2": 3.5, "height_over_the_conductor's_highest_atom_A": 1.91, "bonds_within_1.25_times_its_shortest_A": {"Al": [2.35], "Sc": [2.55]}, "percent_of_the_conductance": 1.9}, "percent_of_the_conductance_by_layer_from_the_top": [["Al3Sc", 29.6], ["Al3Sc", 36.4], ["Al3Sc", 32.1]]}, "structure_in_r²SCAN": {"repeat_A": [[5.7793, 0.0, 0.0], [2.8897, 5.0051, 0.0]], "currents'_directions": {"[10-1]": [1.0, 0.0, 0.0], "[1-21]": [0.0, -1.0, 0.0]}, "atoms_A": [["Al", 1.363, 0.769, 7.395], ["Al", 2.87, 3.33, 7.421], ["Al", 4.317, 0.792, 7.41], ["Sc", 5.742, 3.293, 7.56], ["Al", 7.117, 4.103, 9.926], ["Al", 5.701, 1.54, 9.807], ["Al", 4.245, 4.149, 9.843], ["Sc", 2.831, 1.642, 9.913], ["Al", 4.444, 2.425, 12.164], ["Al", 2.727, -0.081, 12.199], ["Al", 1.316, 2.332, 12.36], ["Sc", -0.102, -0.149, 12.285], ["Cl", 2.175, 3.388, 14.273]]}, "notes_on_the_results": {"doubts": ["Of the bare film. In r²SCAN, PBEsol and RPBE the conductance changes by over half within 0.1 eV of the chemical potential, so a small error in the levels would move it much."]}, "run_times": ["r²SCAN relaxation of a bulk crystal, in VASP (4 atoms): 21 s on 16 vCPUs (AMD EPYC).", "r²SCAN bands of a bulk crystal, in VASP (4 atoms): 249 s on 32 vCPUs (Intel Xeon).", "PBEsol relaxation of a bulk crystal, in VASP, 2 runs (4 atoms): 11 to 19 s each on 16 vCPUs (AMD EPYC).", "PBEsol bands of a bulk crystal, in VASP (4 atoms): 132 s on 32 vCPUs (AMD EPYC).", "RPBE relaxation of a bulk crystal, in VASP, 2 runs (4 atoms): 11 to 17 s each on 16 vCPUs (AMD EPYC).", "RPBE bands of a bulk crystal, in VASP (4 atoms): 50 s on 32 vCPUs (AMD EPYC).", "PBEsol relaxation of a film, in VASP, 10 runs (12 to 13 atoms): 53 to 1,457 s each on 16 vCPUs (AMD EPYC, Intel Xeon).", "r²SCAN relaxation of a film, in VASP, 3 runs (12 to 13 atoms): 182 to 1,757 s each on 16 vCPUs (AMD EPYC, Intel Xeon).", "r²SCAN single point of a film, in VASP, 7 runs (12 to 13 atoms): 151 to 1,036 s each on 16 vCPUs (AMD EPYC, Intel Xeon).", "r²SCAN bands of a film, in VASP, 2 runs (12 to 13 atoms): 1,647 to 13,966 s each on 16 vCPUs (AMD EPYC, Intel Xeon).", "r²SCAN single point of a bulk crystal, in VASP (4 atoms): 198 s on 16 vCPUs (AMD EPYC).", "PBEsol bands of a film, in VASP, 2 runs (12 to 13 atoms): 2,171 to 6,353 s each on 16 vCPUs (AMD EPYC).", "PBEsol single point of a bulk crystal, in VASP (4 atoms): 56 s on 16 vCPUs (AMD EPYC).", "RPBE bands of a film, in VASP, 2 runs (12 to 13 atoms): 1,480 to 7,255 s each on 16 vCPUs (AMD EPYC, Intel Xeon).", "RPBE single point of a bulk crystal, in VASP (4 atoms): 57 s on 16 vCPUs (Intel Xeon).", "r²SCAN relaxation of a molecule, in VASP, 2 runs (2 atoms): 20 to 36 s each on 16 vCPUs (Intel Xeon).", "r²SCAN single point of a molecule, in VASP (2 atoms): 18 s on 16 vCPUs (AMD EPYC).", "PBEsol single point of a film, in VASP (12 atoms): 77 s on 16 vCPUs (AMD EPYC).", "PBEsol relaxation of a molecule, in VASP, 2 runs (2 atoms): 10 to 11 s each on 16 vCPUs (Intel Xeon).", "PBEsol single point of a molecule, in VASP (2 atoms): 6 s on 16 vCPUs (Intel Xeon).", "RPBE single point of a film, in VASP (12 atoms): 140 s on 16 vCPUs (AMD EPYC).", "RPBE relaxation of a molecule, in VASP, 2 runs (2 atoms): 8 to 14 s each on 16 vCPUs (AMD EPYC).", "RPBE single point of a molecule, in VASP (2 atoms): 9 s on 16 vCPUs (AMD EPYC)."]}